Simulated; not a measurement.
{"title": "HCl breaking the Si–O back bond of (*NH)₂(*O)SiF, on α-cristobalite SiO₂(101) with 4.9 single silanols per nm²", "sort": "cleavage of a back bond", "process": "chemical etching, by neutral molecules or atoms in a vacuum, with no ions, light or solvent", "equation": "(*NH)₂(*O)SiF + HCl(g) → (*NH)₂SiClF + *OH", "notation": "A star marks an atom that is bound to the rest of the solid, a dot a dangling bond, and (g) one molecule or atom in the gas.", "surface": "α-cristobalite SiO₂(101) with 4.9 single silanols per nm². NH took the place of two of the O atoms that bind the reacting atom to the solid. On the reacting Si atom, F took the place of OH.", "molecules": ["HCl, hydrogen chloride"], "series": [{"series": "A molecule breaks one of a surface atom's bonds (the proton's relay: none; the surface: α-cristobalite SiO₂(101) with 4.9 single silanols per nm²; the site: 1; the bond: to *O (a back bond); the atom's end groups: F; the atom's bonds to the solid: 3; the atom's replaced neighbours: 2 NH)", "what_changes": "the etchant", "here": "HCl"}, {"series": "A molecule breaks one of a surface atom's bonds (the etchant: HCl; the proton's relay: none; the surface: α-cristobalite SiO₂(101) with 4.9 single silanols per nm²; the site: 1; the atom's end groups: F; the atom's bonds to the solid: 3; the atom's replaced neighbours: 2 NH; the kind of bond: one to the solid)", "what_changes": "the bond", "here": "to *O (a back bond)"}, {"series": "A molecule breaks one of a surface atom's bonds (the etchant: HCl; the proton's relay: none; the surface: α-cristobalite SiO₂(101) with 4.9 single silanols per nm²; the site: 1; the atom's end groups: F; the atom's bonds to the solid: 3; the kind of bond: one to the solid)", "what_changes": "the atom's replaced neighbours, and where an atom has unlike bonds the one that breaks", "here": "2 NH, bond to *O (a back bond)"}], "method": {"slab": "The slab was cut from the bulk crystal, with two sheets of tetrahedra. Its lowest layers are held at the bulk's places, and their cut bonds are capped with H. Its top was annealed with the learned potential PET-MAD-S 1.6, and r²SCAN+rVV10 then chose among several forms. For this record DFT relaxed all but the 40 held atoms of the slab's 113 (Si₃₂N₂H₁₇O₆₁F), in a periodic cell of 12.86 by 12.86 Å at 99° (1.63 nm²) that is 22.5 Å high. The cell's sides and the held atoms' places were set beforehand, with our DFT code, another plane-wave PAW code.", "dft": "Plane-wave PAW DFT in VASP 6.6.1, with a cutoff of 500 eV, the Γ point alone, Gaussian smearing of 0.01 eV and a dipole correction. Each gas is one molecule in a box, at the same cutoff. The PAW datasets are VASP's Cl_h, F_GW_new, H_GW, N_GW_new, O_GW_new and Si, whose projectors are applied in real space on slabs. Structures were converged on r²SCAN+rVV10's own forces, to 0.03 eV/Å unless a doubt says otherwise, by our optimiser, in which a learned potential only chooses the next point. Each energy is then a single point from a fresh start, with its total moment held at a whole number. Where a closed shell on a slab had orbitals that polarise easily, or a narrow gap, a start with opposed moments was tried too, and a triplet if that won, if the gap was narrow or, in r²SCAN+rVV10, if one atom had filled and empty levels close together. A molecule with a small gap was tried at other total moments. Other methods began from r²SCAN+rVV10's moments, and on a slab kept an open shell's total. The lowest state is given, and that search can miss a lower one. The values in HSE06-D3(BJ), rev-vdW-DF2 and RPBE are such single points on r²SCAN+rVV10's structures, and not those methods' own minima or saddles. RPBE has no dispersion term, so can put a state that dispersion binds, as it does a large adsorbed molecule, far too high. Short launches in RPBE start each run, seed its spins, and print the charges of r²SCAN+rVV10's orbitals, which they then hold still. Their energies and forces, of which VASP can warn, aren't used. HSE06's exact exchange is on VASP's coarser grid (PRECFOCK = Fast), which by an estimate puts about 1% of such cases off by 0.02 to 0.05 eV, or over 10% of a small value.", "search": "Paths were searched with the potential PET-MAD (PET-MAD-S 1.6, learned from r²SCAN without spin), with D3(BJ) added. From 1 choice of reacting atoms it relaxed 159 poses with the bonds half made, tried to climb from 9 of them to saddles, and drove the bonds from 16 other starts, and found 15 paths, repeats included. 2 of the lowest paths were then tried in DFT. The record gives one that runs downhill from the gas if there is one, and otherwise the lowest, preferring those without side reactions. Each saddle has a negative curvature in DFT, and was followed down on both sides. A lower path, or another reaction altogether, may exist. Any barrier between the gas and the path's start wasn't searched for in DFT. Beside those counts, a second search from 25 new starts, with another learned potential, offered DFT one further path. The path that is given came from it. The lowest product was also sought by a second search, from new starts.", "clusters": "A value “on a cluster” is the slab's in HSE06-D3(BJ), plus the named method's less HSE06-D3(BJ)'s on H8ClFN2OSi2, which is cut from each structure around the reacting atoms, with H on its 5 cut bonds. A gas is its own cluster. Those runs are PySCF's, all-electron and scalar-relativistic (X2C), with density fitting and no counterpoise correction. The functionals are in x2c-TZVPPall with added diffuse functions, and the VV10 and rVV10 terms are evaluated on densities that were converged without them. CCSD(T) is on restricted Hartree–Fock orbitals in x2c-TZVPPall, with a frozen core, and without the empty natural orbitals that MP2 and HSE06 hardly fill. MP2 adds those orbitals and the step to x2c-QZVPPall with diffuse functions, without extrapolating. Whatever the cluster leaves out, such as most of a molecule's binding by dispersion, stays the hybrid's. As a test of the cut, the change from r²SCAN+rVV10 to HSE06-D3(BJ) in the barrier differs by 0.02 eV between cluster and slab, or 1% of that value. In six steps of deposition, ωB97M-V's values on a cluster lay a mean 0.07 eV (6%) from its values on the whole slab in our DFT code, mostly binding more, and 0.19 eV (25%) for one adsorption.", "zero_point_terms": "They are harmonic, from the vibrations of 10 atoms at and around the reacting bonds, with all the others held. DFT's are from central differences of 0.03 Å, which soften the turning of an X–H, so that a free H₂'s or HF's reads up to about 200i cm⁻¹. "}, "known_errors": ["Where 17 saddles from the same search were set against experiments, mostly for small molecules on silicon and metals, r²SCAN+rVV10's energy from the gas was off by 0.38 eV on average (70% of their mean size), and too low in 16. Against seven measured activation energies of eliminations from silanes, halodisilanes and germanes in the gas, r²SCAN+rVV10 with zero-point terms was off by 0.18 eV on average (8%), and missed our mark on the changes between like reactions (0.28 eV off, or about 100% of their mean size). On those molecules ωB97M-V (7%) and CCSD(T) (5%) met our marks. The highest step of one atom's removal didn't predict the measured activation energies of eight whole etches of Si and SiO₂, and missed our mark. Three of those, all by halogens or their atoms, had a stage for which no path to a stable product was found, and the other five were off by 0.8 eV on average (about 80%). These checks, and any counts of repeated searches, are from calculations in our DFT code, another code. The quickest 26 of 28 steps that were searched afresh in both codes had the same sort of outcome, though in one a search found only a part of the path. Their r²SCAN+rVV10 barriers and other energies differed by a mean 0.018 eV (under 2%), and by at most 0.05 eV but for two reaction energies (0.13 and 0.28 eV), whose searches probably found different products. The other 2 weren't compared.", "In a random 44 steps with a whole barrier, a harder search from another seed moved that by a mean 0.04 eV (3%), and lowered no highest saddle by over 0.05 eV, but in two it found only a barrier 0.3 or 0.5 eV (5 or 48%) higher. Of eight with a partial or stray path, it lowered one by 1.05 eV (75% of those barriers' mean). Of 11 with no barrier, it gave a saddle in one. ", "Energies are electronic ones, extrapolated to no smearing, with no zero-point, thermal or entropy terms and no spin–orbit coupling. They hold for this slab and coverage, and the slab's size wasn't varied for this case."], "reacting_bonds": {"mechanism_searched": "The reacting Si atom gains Cl, and the O atom from which it parts gains H.", "site_and_mechanism": "directly", "bonds_to_form": ["Si81–Cl114", "O57–H115"], "bonds_to_break": ["Cl114–H115", "Si81–O57"]}, "outcome": "One saddle was found on the path.", "values": [{"quantity": "barrier", "definition": "The energy of the saddle less that of the adsorbed complex. The path itself starts 0.13 eV above the latter, and no barrier between those two was calculated.", "eV": {"r²SCAN+rVV10": 1.98, "CCSD(T) on a cluster": 2.18, "HSE06-D3(BJ)": 1.99, "rev-vdW-DF2": 1.94, "RPBE": 2.19, "ωB97M-V on a cluster": 2.02}, "agreement": "The slab's 3 methods with dispersion span 0.05 eV, or 3% of r²SCAN+rVV10's value.", "zero_point_term_to_add_eV": {"r²SCAN+rVV10": 0.05}}, {"quantity": "saddle's energy from the gas", "definition": "The energy of the saddle less that of the reactants apart. It's negative where the saddle lies below the gas's level.", "eV": {"r²SCAN+rVV10": 1.48, "CCSD(T) on a cluster": 1.7, "HSE06-D3(BJ)": 1.5, "rev-vdW-DF2": 1.46, "RPBE": 2.02, "ωB97M-V on a cluster": 1.54}, "agreement": "The slab's 3 methods with dispersion agree on the sign, and span 0.04 eV, or 3% of r²SCAN+rVV10's value. RPBE, without dispersion, has the same sign as r²SCAN+rVV10.", "zero_point_term_to_add_eV": {"r²SCAN+rVV10": 0.1}}, {"quantity": "reverse barrier", "definition": "The energy of the saddle less that of the path's end.", "eV": {"r²SCAN+rVV10": 1.09, "CCSD(T) on a cluster": 1.17, "HSE06-D3(BJ)": 1.08, "rev-vdW-DF2": 1.08, "RPBE": 1.22, "ωB97M-V on a cluster": 1.09}, "agreement": "The slab's 3 methods with dispersion span 0.01 eV, or 1% of r²SCAN+rVV10's value.", "zero_point_term_to_add_eV": {"r²SCAN+rVV10": -0.01}}, {"quantity": "adsorption energy", "definition": "The energy of the adsorbed complex less that of the reactants apart. It's negative where the gas binds, before it reacts. Only places near the reacting sites were searched.", "eV": {"r²SCAN+rVV10": -0.5, "CCSD(T) on a cluster": -0.48, "HSE06-D3(BJ)": -0.5, "rev-vdW-DF2": -0.48, "RPBE": -0.17, "ωB97M-V on a cluster": -0.48}, "agreement": "The slab's 3 methods with dispersion agree on the sign, and span 0.02 eV, or 4% of r²SCAN+rVV10's value. RPBE, without dispersion, has the same sign as r²SCAN+rVV10.", "zero_point_term_to_add_eV": {"r²SCAN+rVV10": 0.05}}, {"quantity": "reaction energy", "definition": "The energy of the path's end less that of the reactants apart. It's negative where the step releases energy. The product is the minimum in which this path ends, and may not be the lowest.", "eV": {"r²SCAN+rVV10": 0.38, "CCSD(T) on a cluster": 0.53, "HSE06-D3(BJ)": 0.42, "rev-vdW-DF2": 0.38, "RPBE": 0.8, "ωB97M-V on a cluster": 0.45}, "agreement": "The slab's 3 methods with dispersion agree on the sign, and span 0.04 eV, or 11% of r²SCAN+rVV10's value. RPBE, without dispersion, has the same sign as r²SCAN+rVV10.", "zero_point_term_to_add_eV": {"r²SCAN+rVV10": 0.12}}, {"quantity": "reaction energy to the lowest product found", "definition": "The same equation's energy, to the lowest product of a separate search over sites and conformers, which a learned potential proposed and DFT relaxed. No path to that product was calculated. This case's series take this value. Its route or site: directly. In it O57 is bonded to H115 and Si53; Si81 is bonded to F113, N85, N78 and Cl114; Cl114 is bonded to Si81; H115 is bonded to O57.", "eV": {"r²SCAN+rVV10": 0.31, "HSE06-D3(BJ)": 0.34, "rev-vdW-DF2": 0.31, "RPBE": 0.78}, "agreement": "The slab's 3 methods with dispersion agree on the sign, and span 0.03 eV, or 10% of r²SCAN+rVV10's value. RPBE, without dispersion, has the same sign as r²SCAN+rVV10."}], "rate_constants": {"about": "log₁₀ of rates in s⁻¹ over one saddle at one site, by harmonic transition-state theory. Each takes its method's energies, and r²SCAN+rVV10's quantum vibrations of the atoms that the zero-point terms cover, with those under 50 cm⁻¹ raised to that. The spread is that of the methods with dispersion. It isn't the whole error, since tunnelling, other paths, anharmonic motion and the other atoms' entropy are left out. None is given where a barrier is too low for the theory, or from a molecule that the method binds by under 3kT. They haven't been checked against measurements, and aren't rates of growth or etching.", "tables": [{"of": "From the gas over the saddle. It's for a free site and an ideal gas at 1 Torr, and holds while adsorbed molecules mostly desorb again. None is given where they would mostly fill the site.", "rates": [{"celsius": 25, "log10_per_second": {"r²SCAN+rVV10": -24.3, "CCSD(T) on a cluster": -28.2, "HSE06-D3(BJ)": -24.7, "rev-vdW-DF2": -24.1, "RPBE": -33.6, "ωB97M-V on a cluster": -25.4}, "spread_in_decades": 4.1}, {"celsius": 250, "log10_per_second": {"r²SCAN+rVV10": -13.0, "CCSD(T) on a cluster": -15.2, "HSE06-D3(BJ)": -13.2, "rev-vdW-DF2": -12.8, "RPBE": -18.2, "ωB97M-V on a cluster": -13.6}, "spread_in_decades": 2.4}, {"celsius": 600, "log10_per_second": {"r²SCAN+rVV10": -6.8, "CCSD(T) on a cluster": -8.2, "HSE06-D3(BJ)": -7.0, "rev-vdW-DF2": -6.8, "RPBE": -10.0, "ωB97M-V on a cluster": -7.2}, "spread_in_decades": 1.4}]}, {"of": "From the adsorbed complex over the saddle. The molecule can desorb instead, so this doesn't rank gases by how readily they react.", "rates": [{"celsius": 25, "log10_per_second": {"r²SCAN+rVV10": -22.3, "CCSD(T) on a cluster": -25.8, "HSE06-D3(BJ)": -22.6, "rev-vdW-DF2": -21.7, "RPBE": -25.9, "ωB97M-V on a cluster": -23.1}, "spread_in_decades": 4.1}, {"celsius": 250, "log10_per_second": {"r²SCAN+rVV10": -7.7, "CCSD(T) on a cluster": -9.6, "HSE06-D3(BJ)": -7.8, "rev-vdW-DF2": -7.3, "RPBE": null, "ωB97M-V on a cluster": -8.1}, "spread_in_decades": 2.3}, {"celsius": 600, "log10_per_second": {"r²SCAN+rVV10": 0.1, "CCSD(T) on a cluster": -1.1, "HSE06-D3(BJ)": 0.0, "rev-vdW-DF2": 0.4, "RPBE": null, "ωB97M-V on a cluster": -0.1}, "spread_in_decades": 1.5}]}, {"of": "Backwards from the path's end over the saddle.", "rates": [{"celsius": 25, "log10_per_second": {"r²SCAN+rVV10": -6.1, "CCSD(T) on a cluster": -7.5, "HSE06-D3(BJ)": -5.9, "rev-vdW-DF2": -5.8, "RPBE": -8.3, "ωB97M-V on a cluster": -6.1}, "spread_in_decades": 1.7}, {"celsius": 250, "log10_per_second": {"r²SCAN+rVV10": 1.7, "CCSD(T) on a cluster": 0.9, "HSE06-D3(BJ)": 1.8, "rev-vdW-DF2": 1.8, "RPBE": 0.4, "ωB97M-V on a cluster": 1.7}, "spread_in_decades": 0.9}, {"celsius": 600, "log10_per_second": {"r²SCAN+rVV10": 5.8, "CCSD(T) on a cluster": 5.3, "HSE06-D3(BJ)": 5.8, "rev-vdW-DF2": 5.9, "RPBE": 5.0, "ωB97M-V on a cluster": 5.8}, "spread_in_decades": 0.6}]}]}, "states": {"about": "All of these are r²SCAN+rVV10's, unless a key names another method. An atom's number is its place in the cell, and a bonded neighbour is any atom within about 1.3 times the sum of the covalent radii, which at a saddle can be a mere contact. Energies count from the surface before the step, with any arriving gas far away. An imaginary wavenumber is from DFT's curvature along a direction that the optimiser's model gave, so its size is roughly a lower limit. Stiff vibrations are the harmonic ones above 1300 cm⁻¹, of the atoms around the reacting bonds alone. A slab's gap and edges are those of the whole thin slab at its k-points, surface states and underside included, so they aren't the material's own. Where a molecule has no bound empty level, its LUMO is a state of its box. The dipole is the whole cell's, and is positive where its positive end is on top. Bader's charges are from VASP's smooth valence density, in basins that critic2 found, and in tests lay up to 0.23 e from those of our DFT code (about 6% of Si's, and 10% of H's). ", "in_order": [{"state": "the surface before the step", "is": "a minimum", "lengths_Å": {"Si81–O57": 1.62}, "stiff_vibrations_per_cm": [3494, 3522], "bonded_neighbours_Å": {"O57": "Si53 1.62, Si81 1.62", "Si81": "F113 1.60, O57 1.62, N78 1.70, N85 1.70"}, "bader_charges_e": {"O57": -1.63, "Si81": 3.19}, "gap_eV": {"r²SCAN+rVV10": 5.85, "HSE06-D3(BJ)": 6.77}, "band_edges_from_the_vacuum_eV": {"r²SCAN+rVV10": {"highest_filled": -7.32, "lowest_empty": -1.47}, "HSE06-D3(BJ)": {"highest_filled": -8.09, "lowest_empty": -1.32}}, "dipole_e_Å": 0.04, "angles_deg": {"Si81–O57–Si53": 135}}, {"state": "the arriving gas", "is": "a molecule of HCl", "lengths_Å": {"Cl114–H115": 1.28}, "stiff_vibrations_per_cm": [2979], "bonded_neighbours_Å": {"Cl114": "H115 1.28", "H115": "Cl114 1.28"}, "bader_charges_e": {"Cl114": -0.3, "H115": 0.3}, "homo_lumo_gap_eV": {"r²SCAN+rVV10": 7.79, "HSE06-D3(BJ)": 8.3}}, {"state": "the adsorbed complex", "is": "a minimum off the path, the lowest that was found with the gas whole, which may lie at another site", "energy_eV": -0.5, "lengths_Å": {"Cl114–H115": 1.31, "H115–O97": 1.79, "Cl114–H102": 2.3}, "stiff_vibrations_per_cm": [2528, 3498, 3523], "bonded_neighbours_Å": {"O97": "H101 0.97, Si73 1.64", "H102": "O98 0.97", "Cl114": "H115 1.31", "H115": "Cl114 1.31"}, "bader_charges_e": {"O97": -1.48, "H102": 0.67, "Cl114": -0.41, "H115": 0.41, "sum over the atoms from the gas": 0.0}, "gap_eV": {"r²SCAN+rVV10": 5.82, "HSE06-D3(BJ)": 6.75}, "dipole_e_Å": -0.1}, {"state": "the path's start", "is": "a minimum", "energy_eV": -0.37, "lengths_Å": {"Si81–Cl114": 4.49, "O57–H115": 3.81, "Cl114–H115": 1.3, "Si81–O57": 1.62}}, {"state": "the saddle", "is": "a saddle", "energy_eV": 1.48, "lengths_Å": {"Si81–Cl114": 2.71, "O57–H115": 1.01, "Cl114–H115": 1.99, "Si81–O57": 1.84}, "angles_deg": {"H115–Cl114–Si81": 54, "O57–Si81–Cl114": 71, "Cl114–H115–O57": 129, "Si81–O57–H115": 99}, "stiff_vibrations_per_cm": [2945, 3445, 3498], "bonded_neighbours_Å": {"O57": "H115 1.01, Si53 1.74, Si81 1.84", "Si81": "F113 1.60, N78 1.69, N85 1.69, O57 1.84, Cl114 2.71", "Cl114": "Si81 2.71", "H115": "O57 1.01"}, "bader_charges_e": {"O57": -1.57, "Si81": 3.13, "Cl114": -0.71, "H115": 0.69, "sum over the atoms from the gas": -0.02}, "gap_eV": {"r²SCAN+rVV10": 5.64, "HSE06-D3(BJ)": 6.54}, "dipole_e_Å": -0.32}, {"state": "the path's end", "is": "a minimum", "energy_eV": 0.38, "lengths_Å": {"Si81–Cl114": 2.07, "O57–H115": 0.97, "Cl114–H115": 3.52, "Si81–O57": 2.99}, "stiff_vibrations_per_cm": [1344, 3390, 3503, 3744], "bonded_neighbours_Å": {"O57": "H115 0.97, Si53 1.63", "Si81": "F113 1.59, N85 1.68, N78 1.69, Cl114 2.07", "Cl114": "Si81 2.07", "H115": "O57 0.97"}, "bader_charges_e": {"O57": -1.48, "Si81": 3.11, "Cl114": -0.76, "H115": 0.67, "sum over the atoms from the gas": -0.09}, "gap_eV": {"r²SCAN+rVV10": 5.78, "HSE06-D3(BJ)": 6.75}, "dipole_e_Å": -0.28}]}, "structures": {"about": "Positions in Å of the reacting groups and the atoms that hold them, with the vacuum along +z. The minima and saddles are r²SCAN+rVV10's. The slab is periodic in its plane, so two bonded atoms may be printed a cell apart.", "the path's start": "Si53 6.30 9.89 11.31; O57 5.23 11.05 11.70; N78 3.83 13.22 12.47; Si81 5.17 12.25 12.79; N85 6.57 13.18 12.97; F113 5.00 11.53 14.23; Cl114 3.22 9.64 15.88; H115 3.95 10.50 15.25", "the saddle": "Si53 6.46 9.84 11.38; O57 5.32 10.98 12.03; N78 4.04 13.28 12.49; Si81 5.33 12.42 13.16; N85 6.91 12.96 12.85; F113 5.35 12.70 14.74; Cl114 4.01 10.38 14.36; H115 4.57 10.45 12.45", "the path's end": "Si53 6.28 9.77 11.27; O57 5.05 10.78 11.63; N78 3.76 13.50 12.57; Si81 5.03 13.04 13.59; N85 6.58 12.97 12.94; F113 4.98 14.18 14.70; Cl114 4.62 11.32 14.68; H115 4.18 10.53 11.28"}, "run_times": ["relaxations with the learned potential PET-MAD and D3(BJ) (113 atoms): 74 s on 8 vCPUs (Intel Xeon).", "search for the lowest product with the learned potential PET-MAD and D3(BJ) (115 atoms): 492 s on 16 vCPUs (AMD EPYC).", "search for the step's paths with the learned potential PET-MAD and D3(BJ) (115 atoms): 2,280 s on 16 vCPUs (AMD EPYC).", "starts for a second search with the learned potential PET-MAD and D3(BJ) (115 atoms): 449 s on 8 vCPUs (AMD EPYC).", "searches for saddles and their ends with a learned potential, and not DFT (115 atoms): 83 s on one shared H100.", "single points on a second search's paths with the learned potential PET-MAD and D3(BJ) (115 atoms): 65 s on 4 vCPUs (AMD EPYC).", "first guesses at the step's saddles with the learned potential PET-MAD and D3(BJ) (115 atoms): 429 s on 16 vCPUs (AMD EPYC).", "relaxations with a learned potential, and not DFT (115 atoms): 51 s on one shared H100.", "checks of the proposed structures with the learned potential PET-MAD and D3(BJ) (115 atoms): 29 s on 8 vCPUs (AMD EPYC).", "single points of a molecule or a capped cluster in HSE06-D3(BJ), ωB97M-V, r²SCAN+rVV10, in a triple-zeta basis, in PySCF, 5 runs (2 to 15 atoms): 6 to 93 s each on 8 vCPUs (AMD EPYC).", "CCSD(T) of a molecule or a capped cluster in a triple-zeta basis, with MP2 in a quadruple-zeta one, in PySCF, 2 runs (2 to 13 atoms): 8 to 129 s each on 8 vCPUs (AMD EPYC).", "CCSD(T) of a molecule or a capped cluster in a triple-zeta basis, with MP2 in a quadruple-zeta one, in PySCF, 3 runs (15 atoms): 203 to 250 s each on 16 vCPUs (AMD EPYC, Intel Xeon)."]}